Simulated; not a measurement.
{"formula": "MgAu4Al", "space_group": "C2/m", "property": "Mössbauer parameters", "of": {"nucleus": "197Au"}, "method": {"name": "r²SCAN", "program": "dft", "known_error": "Those of linear gold(I) were 11 to 38% too small, and those of square-planar gold(III) up to 1.9 mm/s off, most of all where the measured one is near zero."}, "notes": ["Spin–orbit coupling is left out, which can move the gradients at and beside Au. In our tests it moved some heavy elements' by next to nothing, and Bi's in Bi₂Se₃ by over half."], "structure": {"cell": {"a": 9.701, "b": 3.276, "c": 6.841, "beta": 110.85}, "sites": [["Mg", "2a", 0, 0, 0], ["Au", "4i", 0.3316, 0, 0.1819], ["Au", "4i", 0.3547, 0, 0.6596], ["Al", "2c", 0, 0, 0.5]], "relaxed_in": "r²SCAN", "starting_structure": "a guess, made by putting other elements into another crystal's structure, and relaxing or resizing it with learned potentials"}, "values": {"sites": {"Au1": {"isomer_shift_mm_per_s": null, "quadrupole_splitting_mm_per_s": -1.39, "Vzz_1e21_V_per_m2": -12.9, "asymmetry": 0.3, "Vzz_axis": "along its bonds to Au and Mg"}, "Au2": {"isomer_shift_mm_per_s": null, "quadrupole_splitting_mm_per_s": -1.4, "Vzz_1e21_V_per_m2": -13.1, "asymmetry": 0.21, "Vzz_axis": "towards a neighbouring Au"}}}, "ground_state": {"method": "r²SCAN", "program": "dft", "energy_above_hull_meV_per_atom": 7, "magnetic_order": "none"}, "notes_on_the_results": {"notes": ["The parameters are for atoms at rest. Velocities are for the γ ray of 77.3 keV. The splitting has the sign of eQVzz, for the ground level's tabulated quadrupole moment Q of +547 mb (Stone, IAEA, INDC(NDS)-0833, 2021). A site's number counts its element's sites in the structure's order.", "At Au1 the isomer shift comes out as +1.86 mm/s.", "At Au2 the isomer shift comes out as +2.42 mm/s.", "By Löwdin's projections in the DFT code, Au1's d orbitals hold 9.74 electrons, and dxy + dx²−y² − (dxz + dyz)/2 − dz² is +0.01, with z along the axis of Vzz; Au2's d orbitals hold 9.72 electrons, and dxy + dx²−y² − (dxz + dyz)/2 − dz² is +0.01, with z along the axis of Vzz. These counts move charge from anions to cations, so they compare only between sites with like neighbours, and to about 0.03 electron. A positive imbalance makes Vzz more positive, but uneven p orbitals, which aren't counted, often outweigh it.", "The isomer shift is against a source in Pt, from the density at the nucleus by a straight line that is fitted to the measured shifts of 12 sites. It misses those by nearly a fifth of their range, so the shift isn't given as a value."]}, "run_times": {"this_property": ["r²SCAN single point with electric field gradients (6 atoms, 3,888 k-points): 33 s on 16 vCPUs (Intel Xeon).", "r²SCAN single point with electric field gradients on a coarser k-mesh as a check (6 atoms, 1,920 k-points): 2.1 min on 4 vCPUs (Intel Xeon).", "r²SCAN single point (6 atoms, 972 k-points): 38 s on 4 vCPUs (AMD EPYC).", "Together these used 20 vCPU-minutes."]}}